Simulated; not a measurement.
{"formula": "Pt2IrO6", "space_group": "C2/m", "property": "relaxed structure and formation energy", "method": {"name": "r²SCAN+rVV10", "program": "Our DFT code, and our DFT code for spin–orbit coupling, in r²SCAN's locally collinear form", "known_error": "On layered crystals in our tests, it missed measured formation enthalpies by 0.08 eV per atom and volumes by 1.9% on average. Its competing phases and elements may have used any of our builds. Put on one zero, their energies agreed within 0.13 meV per atom in nine of ten, but about one magnetic run in fifty ended in another state."}, "notes": ["A learned potential took the relaxation's first steps, and DFT finished it. No distortion of lower symmetry was looked for, except any that an order of spins or orbitals brings, so the crystal may be unstable against one.", "The values with spin–orbit coupling rest on a further run, with no atom moved and the spins started along c. All the others leave it out. In our tests on six compounds, our DFT code and VASP differed by 0.01 eV per atom on average in the coupling's effect on the formation energy.", "The hull is built from a list of measured and predicted phases of these elements, in the same method. Most of those were relaxed by a learned potential and then loosely by DFT, which in a few left the potential's cell as it was.", "In our tests the cohesive energies of 22 transition metals missed by 0.4 eV per atom on average, and a compound carries its elements' errors in proportion.", "A label such as O1 counts that element's sites, in the structure's order.", "The formation energy is relative to fcc Pt, fcc Ir and O₂ molecules.", "Our list of phases has no other structure of this formula, so none was compared.", "Its gap is called direct or indirect in the zone of the magnetic cell, which is twice as large as the crystal's primitive cell and folds its bands.", "Without a U, the gap in r²SCAN+rVV10 of a compound with moments on an open d shell can be several times too narrow.", "The magnetic orders were compared without spin–orbit coupling, which is strong on Ir, and can change which is lowest.", "r²SCAN+rVV10 can choose the wrong magnetic order, or give one to a crystal that really has none."], "values": {"formation_energy_eV_per_atom": -0.615, "energy_above_hull_meV_per_atom": 161, "cohesive_energy_eV_per_atom": 4.72, "band_gap_eV": 0.39, "gap_is_direct": false, "least_direct_gap_eV": 0.47, "density_g_per_cm3": 10.71, "volume_Å3_per_atom": 11.69, "magnetic_order": "antiferromagnetic", "kind_of_order_is_decided_in_this_method": true, "net_moment_μB_per_formula_unit": 0.0, "formation_energy_with_spin_orbit_eV_per_atom": -0.649, "band_gap_with_spin_orbit_eV": 0.5, "dimensions_of_bonding": 2, "is_polar": false, "nearest_neighbours_Å": {"Ir–O": 2.01, "Pt–O": 2.01}, "neighbours": {"Pt": "6 O (1 at 2.01, 2 at 2.02 and 3 at 2.03 Å) [PtO₆ octahedron, angles 79 to 101°]", "Ir": "6 O (4 at 2.01 and 2 at 2.03 Å) [IrO₆ octahedron, angles 78 to 102°]", "O1": "2 Pt at 2.02 Å and 1 Ir at 2.03 Å", "O2": "3 Pt at 2.03 Å", "O3": "2 Ir at 2.01 Å and 1 Pt at 2.01 Å"}, "shortest_distances_of_other_pairs_Å": {"Pt–Pt": 3.12, "Ir–Ir": 3.12, "Pt–Ir": 3.13}, "lowest_mixture_of_other_formulas": [{"formula": "PtO2", "space_group": "Pnnm", "share_of_atoms": 0.667, "formation_energy_eV_per_atom": -0.671, "structure_is_from": "the Materials Project"}, {"formula": "IrO2", "space_group": "P4_2/mnm", "share_of_atoms": 0.333, "formation_energy_eV_per_atom": -0.987, "structure_is_from": "the Materials Project"}], "energy_above_that_mixture_meV_per_atom": 161}, "structure": {"cell": {"a": 12.283, "b": 3.119, "c": 5.494, "beta": 91.63}, "sites": [["Pt", "4i", 0.3332, 0, 0.6662], ["Ir", "2a", 0, 0, 0], ["O", "4i", 0.1602, 0, 0.0993], ["O", "4i", 0.1722, 0, 0.5703], ["O", "4i", 0.492, 0, 0.7689]], "relaxed_in": "r²SCAN+rVV10", "before_relaxation": {"source": "a calculated one from the Alexandria database", "space_group": "C2/m", "cell": {"a": 13.163, "b": 3.164, "c": 5.973, "beta": 98.25}, "sites": [["Pt", "4i", 0.3332, 0, 0.6665], ["Ir", "2a", 0, 0, 0], ["O", "4i", 0.1544, 0, 0.1119], ["O", "4i", 0.1776, 0, 0.5562], ["O", "4i", 0.4871, 0, 0.7844]]}}, "notes_on_the_results": {"notes": ["Through its 6 O, Pt shares edges with 4 Pt and 2 Ir. Through its 6 O, Ir shares edges with 4 Pt and 2 Ir.", "The strongest bonds, judged by their lengths, form layers, and the shortest contact between those is O–O at 2.91 Å.", "Spin–orbit coupling changes the gap by at most a third, and on average narrows the direct gaps by under a third of the least one, so the bands are taken not to be inverted by it.", "Spin–orbit coupling takes its largest spin moment from 0.39 to 0.24 μB.", "The two runs' gaps are 0.50 eV with the coupling and 0.40 eV without it. The gap with the coupling is given as it stands, so its difference from the ground state's own gap includes the change of PAW data. The spins' common axis was held where it started, and another may be lower in energy.", "With spin–orbit coupling, Ir's spin density can point many ways within each atom, and r²SCAN has no unique form for that. The run with it takes the locally collinear form, which follows the spin's direction at each point. The gap and Ir's spin can depend strongly on that choice, and on the code. The projected form, which is our DFT code's default and takes only the spin along one axis, tends to give narrower gaps, and the multicollinear form wider ones. None is known to be the most accurate. We haven't tested this form's energies or densities of states against another code."]}, "run_times": {"relaxation_and_ground_state": ["The learned potential PET-MAD, first guess at the structure, which DFT may not use (9 atoms): 11 s on 4 vCPUs (Intel Xeon).", "Our DFT code, r²SCAN+rVV10 single point, 3 runs (9 atoms): from 8 s (270 k-points, light settings) to 13 s (120 k-points, spin-polarised) on 4 vCPUs (AMD EPYC), summing to 33 s.", "Our DFT code, r²SCAN+rVV10 single point, 18 runs (spin-polarised, light settings): from 5 s (9 atoms, 288 k-points) to 23 s (18 atoms, 144 k-points) on 16 vCPUs, summing to 3.0 min.", "Our DFT code, r²SCAN+rVV10 relaxation, 6 runs (spin-polarised): from 20 s (9 atoms, 360 k-points, 6 steps) to 53 s (18 atoms, 480 k-points, 5 steps) on 16 vCPUs (AMD EPYC), summing to 3.3 min.", "Our DFT code, r²SCAN+rVV10 single point with band energies, 2 runs (18 atoms, 480 k-points, spin-polarised): 44 s (bands at 52 k-points) and 63 s (bands at 365 k-points) on 16 vCPUs (AMD EPYC).", "Our DFT code, r²SCAN+rVV10 single point with band energies (18 atoms, 4×4×4 k-mesh, bands at 17 k-points, spin-polarised): 54 s on 4 vCPUs (Intel Xeon).", "Our DFT code, r²SCAN+rVV10+SOC single point with band energies (18 atoms, 4×4×4 k-mesh, bands at 17 k-points, with a search for the band edges over many further k-points): 3.8 min on 4 vCPUs (Intel Xeon).", "Together these used 2.5 vCPU-hours."]}}